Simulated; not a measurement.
{"formula": "Zr12Co6Bi", "space_group": "Im-3", "property": "relaxed structure and formation energy", "method": {"name": "r²SCAN", "program": "dft", "known_error": "On alloys and other crystals with few anions or none in our tests, it missed measured formation enthalpies by 0.05 eV per atom and volumes by 1.5% on average. Its competing phases and elements may have used any of our builds. Put on one zero, their energies agreed within 0.13 meV per atom in nine of ten, but about one magnetic run in fifty ended in another state."}, "notes": ["A learned potential took the relaxation's first steps, and DFT finished it. No distortion of lower symmetry was looked for, except any that an order of spins or orbitals brings, so the crystal may be unstable against one.", "The values with spin–orbit coupling rest on a further run, with no atom moved. All the others leave it out.", "The hull is built from a list of measured and predicted phases of these elements, in the same method. Most of those were relaxed by a learned potential and then loosely by DFT, which in a few left the potential's cell as it was.", "In our tests the cohesive energies of 22 transition metals missed by 0.4 eV per atom on average, and a compound carries its elements' errors in proportion.", "Without spin–orbit coupling, which lowers free atoms of Tl, Pb, Bi and Po, the cohesive energy is too high.", "The states at the Fermi level are averaged over about 0.1 eV.", "The formation energy is relative to ω-Zr (lower in r²SCAN than its usual form), ferromagnetic fcc Co (lower in r²SCAN than its usual form) and rhombohedral Bi.", "Our list of phases has no other structure of this formula, so none was compared.", "r²SCAN puts the magnetic metals Cr, Fe and Co too low in energy beside many of their compounds, so one that has been made can seem unstable, most of all where that element is among its competing phases. In our tests, the formation energies of CoSb, Co₂P, Zr₂Co, HfCo₂, FeGe, FeSi and Cr₃Si lay about 0.1 to 0.2 eV per atom above measured ones, but those of Pt's alloys with Cr or Fe (CrPt₃, FePt, FePt₃ and Fe₃Pt) lay about as far below."], "structure": {"cell": {"a": 9.053}, "sites": [["Zr", "24g", 0, 0.1866, 0.3067], ["Co", "12e", 0.1377, 0, 0.5], ["Bi", "2a", 0, 0, 0]], "relaxed_in": "r²SCAN", "before_relaxation": {"source": "a calculated one from the Alexandria database", "space_group": "Im-3", "cell": {"a": 9.074}, "sites": [["Zr", "24g", 0, 0.1884, 0.3028], ["Co", "12e", 0.1349, 0, 0.5], ["Bi", "2a", 0, 0, 0]]}}, "values": {"formation_energy_eV_per_atom": -0.156, "energy_above_hull_meV_per_atom": 122, "cohesive_energy_eV_per_atom": 5.36, "band_gap_eV": 0.0, "states_at_fermi_level_per_eV_per_atom": 1.14, "unenhanced_sommerfeld_coefficient_mJ_per_K2_per_mol_of_atoms": 2.68, "density_g_per_cm3": 7.42, "volume_Å3_per_atom": 19.53, "magnetic_order": "none", "formation_energy_with_spin_orbit_eV_per_atom": -0.151, "band_gap_with_spin_orbit_eV": 0.0, "states_at_fermi_level_with_spin_orbit_per_eV_per_atom": 1.13, "dimensions_of_bonding": 3, "is_polar": false, "nearest_neighbours_Å": {"Zr–Co": 2.36, "Zr–Bi": 3.25}, "neighbours": {"Zr": "4 Co (1 at 2.36, 2 at 2.73 and 1 at 3.22 Å), 1 Bi at 3.25 Å and 10 Zr at 3.33 to 3.50 Å", "Co": "8 Zr (2 at 2.36, 4 at 2.73 and 2 at 3.22 Å) and 1 Co at 2.49 Å", "Bi": "12 Zr at 3.25 Å [icosahedron]"}, "lowest_mixture_of_other_formulas": [{"formula": "ZrCo", "space_group": "Pm-3m", "share_of_atoms": 0.579, "formation_energy_eV_per_atom": -0.318, "structure_is_from": "the Materials Project"}, {"formula": "Zr6CoBi2", "space_group": "P-62m", "share_of_atoms": 0.237, "formation_energy_eV_per_atom": -0.396, "structure_is_from": "the Materials Project"}, {"formula": "Zr", "share_of_atoms": 0.184}], "energy_above_that_mixture_meV_per_atom": 122}, "notes_on_the_results": {"notes": ["No lower state came from starting with parallel or opposed spins. The relaxation ended with a net 0.46 μB in its cell of 19 atoms, which counts as only a trace, so the final run had no spin."]}, "run_times": {"relaxation_and_ground_state": ["The learned potential PET-OMat, first guess at the structure, which DFT may not use (19 atoms): 4 s on 4 vCPUs (AMD EPYC).", "r²SCAN single point, 4 runs (19 atoms): from 14 s (5×5×5 k-mesh, light settings) to 34 s (256 k-points) on 4 vCPUs (Intel Xeon), summing to 87 s.", "r²SCAN single point, 13 runs (spin-polarised, light settings): from 5 s (19 atoms, 5×5×5 k-mesh) to 79 s (38 atoms, 54 k-points) on 16 vCPUs, summing to 7.1 min.", "r²SCAN relaxation, 2 runs (19 atoms, 5×5×5 k-mesh, spin-polarised, 5 steps): 32 to 37 s each on 16 vCPUs (Intel Xeon).", "r²SCAN single point with band energies (19 atoms, 5×5×5 k-mesh, bands at 43 k-points): 19 s on 16 vCPUs (Intel Xeon).", "r²SCAN single point with density of states (19 atoms, 4×4×4 k-mesh, 8×8×8 k-mesh for the density of states): 12 s on 16 vCPUs (Intel Xeon).", "r²SCAN+SOC single point with density of states (19 atoms, 4×4×4 k-mesh, 8×8×8 k-mesh for the density of states): 49 s on 16 vCPUs (Intel Xeon).", "Together these used 2.6 vCPU-hours."]}}